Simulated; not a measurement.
{"formula": "LiCuVO4", "space_group": "Imma", "property": "relaxed structure and ground state", "method": {"name": "RPBE", "program": "dft", "in_general": "The crystal is relaxed with density functional theory in a plane-wave PAW code, using RPBE, a GGA functional, with spin. DFT starts from a learned potential's guess (PET-MAD or PET-OMat) where that lies near the starting structure, and from the starting structure too where the guess goes far. A few collinear magnetic orders are tried wherever a moment survives, and the relaxation keeps the starting symmetry unless such an order lowers it. All this is at 0 K, for perfectly ordered crystals, without zero-point energy, spin–orbit coupling, a Hubbard U or long-range dispersion forces."}, "caution": "Some of these results are doubtful; see the notes after them.", "values": {"volume_Å3_per_atom": 13.28, "density_g_per_cm3": 3.31, "formation_energy_eV_per_atom": -1.708, "band_gap_eV": 0.71, "least_direct_gap_eV": 0.74, "magnetic_order": "antiferromagnetic", "net_spin_moment_μB_per_formula_unit": 0.0, "largest_atomic_spin_moment_μB": 0.56}, "structure": {"cell": {"a": 5.549, "b": 5.594, "c": 11.982}, "sites": [["Li", "4c", 0.25, 0.25, 0.25], ["Cu", "4a", 0, 0, 0], ["V", "4e", 0, 0.25, 0.6229], ["O", "8h", 0, 0.0029, 0.7024], ["O", "8i", 0.235, 0.25, -0.0336]], "relaxed_in": "RPBE", "starting_structure": "a measured one from the Crystallography Open Database", "before_relaxation": {"space_group": "Imma", "cell": {"a": 5.662, "b": 5.809, "c": 8.758}, "sites": [["Li", "4c", 0.25, 0.25, 0.25], ["Cu", "4a", 0, 0, 0], ["V", "4e", 0, 0.25, 0.614], ["O", "8h", 0, 0.0164, 0.7252], ["O", "8i", 0.2352, 0.25, 0.0007]]}}, "measured": ["The calculation began from the structure of COD 1000251 (Acta Crystallographica C 45, 1205, 1989)."], "notes_on_the_results": {"notes": ["Relaxed LiCuVO₄: space group Imma, 14 atoms in the primitive cell, 13.28 Å³ per atom, 3.31 g/cm³", "Neighbours: Li has 4 O at 2.06 Å [LiO₄ square, angles 87 to 93°]. Cu has 4 O at 1.95 Å [CuO₄ square, angles 84 to 96°]. V has 4 O (2 at 1.68 and 2 at 1.82 Å) [VO₄ tetrahedron]. O1 has 1 V at 1.68 Å and 2 Li at 2.06 Å. O2 has 1 V at 1.82 Å and 2 Cu at 1.95 Å. The shortest Li–Li distance is 2.77 Å, Cu–Cu 2.80 Å, Cu–V 3.44 Å, Li–V 3.47 Å and Li–Cu 3.59 Å.", "DFT ends in this structure from a learned potential's guess, which lay near the starting structure.", "Formation energy: −1.708 eV per atom, from bcc Li (space group Im-3m), fcc Cu (space group Fm-3m), bcc V (space group Im-3m) and O₂ molecules.", "Magnetism: antiferromagnetic, with no net moment. Spins are opposed in half of the Cu–Cu pairs at 2.80 Å. The spins form (011) layers 2.5 Å apart, two up and two down. The moments within atomic spheres, whose radii are about 0.4 of each atom's shortest bond and so grow with it, are Cu ±0.56; O2 ±0.13 and 0.00 μB.", "This is the lowest state found from 14 collinear starts. On the structure relaxed from parallel spins, rougher runs with fewer k-points give the states these energies in meV per Cu, by the share of Cu–Cu pairs that are opposed: this order (half at 2.79 Å, none at 5.54 Å, all at 5.58 Å and half at 6.65 Å), −14.4; half at 2.79 Å, all at 5.54 Å, all at 5.58 Å and half at 6.65 Å, −14.2; all at 2.79 Å, all at 5.54 Å, none at 5.58 Å and half at 6.65 Å, −10.6; all at 2.79 Å, none at 5.54 Å, none at 5.58 Å and all at 6.65 Å, −10.3; parallel, 0. With each relaxed and with the full k-points, this state lies 16.2 meV per Cu below parallel spins. The list leaves out further states, from −10.1 up.", "This order shifts atoms by up to 0.01 Å, which is averaged out in the structure above.", "Band gap (RPBE): 0.71 eV, indirect. The least direct gap is 0.74 eV. That is in the zone of the magnetic cell, which is twice as large as the crystal's primitive cell and folds its bands."]}, "run_times": {"this_calculation": ["RPBE single point, 17 runs: from 8 s (14 atoms, 64 k-points, light settings) to 36 s (28 atoms, 36 k-points, spin-polarised, light settings) on 4 vCPUs (AMD EPYC), summing to 4.8 min.", "RPBE single point, 4 runs (28 atoms, spin-polarised): from 8 s (64 k-points, light settings) to 32 s (128 k-points) on 16 vCPUs, summing to 82 s.", "RPBE relaxation, 4 runs (spin-polarised): from 7 s (14 atoms, 120 k-points, 2 steps) to 26 s (28 atoms, 64 k-points, 6 steps) on 16 vCPUs, summing to 65 s.", "RPBE single point with band energies, 2 runs (28 atoms, 128 k-points, spin-polarised): 36 s (bands at 27 k-points) and 3.3 min (bands at 109 k-points) on 16 vCPUs.", "Together these used 2.0 vCPU-hours."]}}